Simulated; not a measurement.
{"formula": "CsAgO", "space_group": "I4/mmm", "property": "relaxed structure and formation energy", "method": {"name": "r²SCAN+rVV10", "program": "dft", "known_error": "On compounds with a large volume per atom in our tests, it missed measured formation enthalpies by 0.06 eV per atom and volumes by 1.7% on average. Its competing phases and elements may have used one too. Put on one zero, their energies agreed within 0.13 meV per atom in nine of ten, but about one magnetic run in fifty ended in another state."}, "notes": ["The hull is built from a list of measured and predicted phases of these elements, in the same method. Most of those were relaxed by a learned potential and then loosely by DFT, which in a few left the potential's cell as it was.", "In our tests the cohesive energies of 22 transition metals missed by 0.4 eV per atom on average, and a compound carries its elements' errors in proportion.", "The formation energy is relative to bcc Cs, fcc Ag and O₂ molecules.", "r²SCAN+rVV10 puts Cu's and Ag's filled d levels too high, so such a compound's gap is typically 0.8 to 1.5 eV too narrow, and can close."], "caution": "Some of these results are doubtful; see the notes after them.", "structure": {"cell": {"a": 10.131, "c": 6.129}, "sites": [["Cs", "8i", 0.3036, 0, 0], ["Ag", "8h", 0.3572, 0.3572, 0], ["O", "8j", 0.2144, 0.5, 0]], "relaxed_in": "r²SCAN+rVV10", "before_relaxation": {"source": "a measured one from the Crystallography Open Database", "space_group": "I4/m", "cell": {"a": 10.25, "c": 6.17}, "sites": [["Cs", "8h", 0.001, 0.313, 0], ["Ag", "8h", 0.353, 0.353, 0], ["O", "8h", 0.191, 0.502, 0]]}}, "values": {"formation_energy_eV_per_atom": -0.885, "energy_above_hull_meV_per_atom": 0, "cohesive_energy_eV_per_atom": 3.15, "band_gap_eV": 1.8, "gap_is_direct": true, "least_direct_gap_eV": 1.8, "density_g_per_cm3": 5.42, "volume_Å3_per_atom": 26.21, "magnetic_order": "none", "dimensions_of_bonding": 3, "is_polar": false, "nearest_neighbours_Å": {"Ag–O": 2.05, "Cs–O": 2.95}, "neighbours": {"Cs": "4 O (2 at 2.95 and 2 at 3.07 Å) [CsO₄, with angles of 92, 95 and 173°]", "Ag": "2 O at 2.05 Å (180° apart) and 2 Ag at 2.89 Å", "O": "2 Ag at 2.05 Å (90° apart) and 4 Cs (2 at 2.95 and 2 at 3.07 Å) [OAg₂Cs₄ octahedron, angles 85 to 93°]"}, "shortest_distances_of_other_pairs_Å": {"Cs–Ag": 3.66, "Cs–Cs": 3.98}, "lowest_mixture_of_other_formulas": [{"formula": "Cs3Ag2O4", "space_group": "Cmcm", "share_of_atoms": 0.5, "formation_energy_eV_per_atom": -0.948, "structure_is_by_analogy": true}, {"formula": "Cs3AgO2", "space_group": "P2_1/c", "share_of_atoms": 0.333, "formation_energy_eV_per_atom": -1.097, "structure_is_by_analogy": true}, {"formula": "Ag", "share_of_atoms": 0.167}], "energy_above_that_mixture_meV_per_atom": -45}, "measured": ["Measured at an unlisted temperature, in space group I4/m: a = 10.250 Å and c = 6.170 Å (Sabrowsky and Hoppe, Zeitschrift für anorganische und allgemeine Chemie, 1968; COD 1509280). The relaxed volume is 3.0% smaller. The relaxed crystal is more symmetric than the measured one: its cell's shape differs by strains of up to 0.3%, and its atoms are displaced by up to 0.24 Å.", "Measured on CsAgO (KAgO type, I-4): density 5.1 g/cm³ (directly measured density).", "Measured on CsAgO (KAgO type, I-4): density 5.26 g/cm³ (X-ray density).", "Measured: volume 26.96 Å³/atom (diffraction)."], "notes_on_the_results": {"notes": ["DFT reaches this structure both by itself and after a learned potential has taken the relaxation's first steps. No distortion of lower symmetry was looked for, except any that an order of spins or orbitals brings, so the crystal may be unstable against one.", "The crystal's relaxation began in space group I4/m with 12 atoms in the primitive cell, and ended within 0.03 Å of the higher symmetry of space group I4/mmm.", "Learned potentials relaxed some other structures of this formula and put them higher, and DFT didn't calculate them, so one may still be lower. The nearest is in space group Cmcm, and is estimated to lie about 35 meV per atom higher.", "The relaxed crystal is itself among the listed phases, one from the Materials Project, and the Materials Project or the COD lists a sample in its space group.", "No moments survive from a start with parallel spins.", "The band gap is direct, at Γ."]}, "run_times": {"relaxation_and_ground_state": ["r²SCAN+rVV10 single point, 3 runs (12 atoms): from 12 s to 16 s (both of those: 32 k-points, spin-polarised) on 4 vCPUs (AMD EPYC), summing to 40 s.", "r²SCAN+rVV10 relaxation, 2 runs (12 atoms): 13 s (24 k-points, 5 steps) and 16 s (32 k-points, 6 steps) on 4 vCPUs (AMD EPYC).", "r²SCAN+rVV10 single point with band energies, 2 runs (12 atoms, 32 k-points): 9 s (bands at 3 k-points) and 18 s (bands at 34 k-points) on 4 vCPUs (AMD EPYC).", "Together these used 6.4 vCPU-minutes."]}}